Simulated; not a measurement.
{"fragment": "SiH2Cl2", "formula": "SiH2Cl2", "covered_by": "Si*, 18 in the cell, or 14.5 a nm²", "face": "tetragonal WSi₂(112)", "about": "Part of a network of reactions for the thermal atomic layer deposition of WSi2 on itself. The slab was cut from the crystal at rev-vdW-DF2's lattice (a = 3.226, c = 7.858 Å), and is 8.4 Å thick, with its lowest 57% of atoms held and Si outermost. In rev-vdW-DF2 it had the lowest surface energy of 19 endings of 9 low-index faces that aren't polar, each in its smallest cell, at chemical potentials midway between those of the film's equilibria with its two neighbouring solids. In rev-vdW-DF2's tests of this slab with Cl, CO and an adatom, a finer k-mesh than the energies' moved an energy of adsorption by up to 0.005 eV (0.3%), a wider cell (where the site was the same) by 0.04 eV (2.4%), and more held layers by 0.09 eV (5.5%), where the percentages are of those energies' mean size. Its outer atoms shift off their symmetric places, in patterns that lie within 0.02 eV a cell of one another. The film is taken to be this form of the crystal, though it may grow in another, or be amorphous.", "method": "Plane-wave PAW DFT in our DFT code. rev-vdW-DF2 made the structures and vibrations, from starts that learned potentials proposed, and r²SCAN+rVV10, optB88-vdW and RPBE are single points on those structures. optB88-vdW is close kin to rev-vdW-DF2, so their agreement shows little. RPBE has no dispersion, so it binds large fragments too weakly, to the slab and to each other. A star marks what is adsorbed. Energies are electronic, with no zero-point energy unless they say so. PET-MAD ran with D3 dispersion. The slab is W24Si60, with its lowest 48 atoms held, in a cell of 1.24 nm² by 30 Å, with a dipole correction. Its k-mesh is 2×2 shifted for structures and 3×3 for energies, which are extrapolated from a Gaussian smearing of 0.2 eV. Each energy had a search for lower electronic states. rev-vdW-DF2's also tested for a magnet, and the other methods have spin only where it found one. In a bond or a structure the slab's atoms are marked (s) and the layer's (l), and z is from the slab's highest atom under the layer alone. Atoms count as bonded within 1.22 times the sum of their covalent radii plus 0.1 Å, and hollows of different stacking aren't told apart. Wavenumbers are with the slab held still, so by the reduced mass the stretch of a bond to one of its atoms is too low, by up to about half where that atom is much the lighter. The layer is held still too, so the stretch of a heavy atom's bond to one of its light atoms can be several times too low. The layer serves as the surface. Its atoms stay near their places in the lowest arrangement found in which all touch the slab, and none of the slab's moves by over about 1.8 Å. Each energy is taken against that layer alone. Whatever the equation names is added to the whole layer. Whether such a layer would form, or last at a process's temperature, isn't tested here.", "the_layer_alone_in_rev-vdW-DF2": {"copies_by_their_bonds": {"Si to 1 Si": 7, "Si to 2 Si and 1 W": 6, "Si to 2 Si": 2, "Si to 1 Si and 1 W": 1, "Si to 3 Si and 1 W": 1, "Si to 3 Si": 1}, "contacts_of_bonding_length_between_copies": {"Si–Si": 27}, "it_rebuilds_the_face": "It moves atoms of the slab by up to about 1.4 Å."}, "known_errors": ["Against 9 binding energies of H, O and small molecules on Ru, Rh and Ir, derived from measurements, the mean absolute error was 0.33 eV (29% of the mean size) in rev-vdW-DF2, 0.49 (43%) in r²SCAN+rVV10, 0.33 (29%) in optB88-vdW and 0.29 (25%) in RPBE. In rev-vdW-DF2, all of them were too strong. RPBE's error is mostly that of NH₃ and two alkanes, which it binds too weakly or not at all. In rev-vdW-DF2, 7 differences between them of over 0.2 eV (0.61 on average) were 25% off, and 100% had the right sign. So rev-vdW-DF2 missed our pass mark (0.2 eV and 25%, with differences under 50% off and 85% right in sign). Trends between faces are barely tested. No measured case had a halogen, a precursor or a large ligand, or was on Mo or a compound.", "That check is of clean faces. Among spectators only two values were checked, water's binding among O on Ru and CO's barrier to burning among O on Rh (with 0.44 of a layer, against the measured 0.5), and the mean absolute error was 0.18 eV (20% of the mean size) in rev-vdW-DF2, 0.33 (37%) in r²SCAN+rVV10, 0.18 (21%) in optB88-vdW and 0.27 (30%) in RPBE. These are too few for a pass.", "A lower arrangement may exist. A fragment that is no step's reactant has seldom had such a start.", "Of 161 random states and tops on covered faces, a search twice as long from another seed found one lower by over 0.1 eV for 29 (18%), by 1.12 eV at most, and only a higher one for 25. It found one for 1 of the 2 that had none.", "In 14 random cases with no spin in the narrower cells, VASP's r²SCAN+rVV10 gave the saddles' heights over their two ends within 0.008 eV of this program's on average (1.0% of their mean size), and 0.04 eV at worst."], "search": "The learned potential PET-MAD relaxed 112 starts, and then 64 changes to the lowest. The starts brought the free molecule down onto the layer, so a lower form may lie behind a barrier. Another learned potential relaxed the lowest again, with more starts. DFT relaxed 6 of the proposed structures. The given state is from one that was taken from the path of a step.", "reaction": "SiH2Cl2(g) → SiH2Cl2*", "its_energy_eV": {"clean": {"rev-vdW-DF2": -0.38, "r²SCAN+rVV10": -0.39, "optB88-vdW": -0.46, "RPBE": 0.18}}, "in_rev-vdW-DF2": {"bonded": "no bond to the slab", "bonded_on_the_clean_face": "no bond to the slab", "bonds_to_the_slab_Å": "none, and the nearest contact is 2.75 Å", "own_bonds_Å": {"Cl1–Si2": 2.05, "Si2–H3": 1.49, "Si2–H4": 1.48, "Si2–Cl5": 2.06}, "bader_charge_e": -0.05, "bader_charges_e": {"Cl1": -0.74, "Si2": 2.73, "H3": -0.65, "H4": -0.63, "Cl5": -0.76}, "work_function_eV": {"the_layer_alone": 4.77, "with_it": 4.91}, "wavenumbers_cm-1": "11 16 30 39 49 74 177 492 551 569 677 813 896 2144 2206", "structure_Å": "Cl1 0.00 0.00 6.19; Si2 -0.77 1.21 4.72; H3 -0.64 0.50 3.42; H4 -2.17 1.56 5.06; Cl5 0.33 2.96 4.62"}, "doubts": ["Some of these results are doubtful; see the notes after them."], "notes_on_the_results": {"doubts": ["SiH2Cl2* moves an atom of the slab or the layer by 1.25 Å, so it doesn't simply lie on the face as that was cut.", "In rev-vdW-DF2 3 of 6 starts of SiH2Cl2* didn't stay as they were. The lowest of those moved an atom of the surface by 1.8 Å, 0.36 eV above the given state."]}, "run_times": ["a search for a fragment's layers with the learned potential PET-MAD (113 atoms): 3,032 s on 16 vCPUs (AMD EPYC).", "anneals by molecular dynamics, and relaxations with a learned potential, and not DFT (102 atoms): 103 s on one shared H100.", "relaxations with a learned potential, and not DFT, 2 runs (102 to 107 atoms): 2 to 8 s each on one shared H100.", "rev-vdW-DF2 relaxation of a slab in our DFT code, 11 runs (102 to 107 atoms): 54 to 302 s each on 16 vCPUs (AMD EPYC, Intel Xeon).", "rev-vdW-DF2 single point on a slab in our DFT code, with a search for lower electronic states, 4 runs (102 to 107 atoms): 35 to 943 s each on 16 vCPUs (AMD EPYC, Intel Xeon).", "a search for a fragment's poses with the learned potential PET-MAD (107 atoms): 823 s on 16 vCPUs (AMD EPYC).", "r²SCAN+rVV10 single point on a slab in our DFT code, with a search for lower electronic states, 2 runs (102 to 107 atoms): 143 to 199 s each on 16 vCPUs (AMD EPYC, Intel Xeon).", "optB88-vdW single point on a slab in our DFT code, with a search for lower electronic states, 2 runs (102 to 107 atoms): 48 to 178 s each on 16 vCPUs (AMD EPYC, Intel Xeon).", "RPBE single point on a slab in our DFT code, with a search for lower electronic states, 2 runs (102 to 107 atoms): 34 to 71 s each on 16 vCPUs (AMD EPYC, Intel Xeon).", "rev-vdW-DF2 force constants of an adsorbate by finite differences in our DFT code (107 atoms): 849 s on 16 vCPUs (Intel Xeon)."]}